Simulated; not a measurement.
{"formula": "CoNi2", "space_group": "C2/m", "property": "magnetic ground state among collinear orders", "method": {"name": "r²SCAN", "program": "dft", "known_error": "On metals of V to Ni other than oxides and halides in our tests, it told rightly whether a magnet has a net moment or is an antiferromagnet in 82 of 96, made strong magnets' net moments 14% too large on average, and gave moments to 13 of 22 that have no magnetic order. Its competing phases and elements may have used any of our builds. Put on one zero, their energies agreed within 0.13 meV per atom in nine of ten, but about one magnetic run in fifty ended in another state."}, "notes": ["The moments are spins alone, and a site's is that within a sphere whose radius is about 0.4 of its atom's shortest bond.", "A label such as Ni1 counts that element's sites, in the structure's order.", "Moments that are too large can reverse the polarisation's sign, as they do in iron.", "r²SCAN puts the magnetic metals Cr, Fe and Co too low in energy beside many of their compounds, so one that has been made can seem unstable, most of all where that element is among its competing phases.", "In our tests r²SCAN made most magnetic metals' net moments too large, a few by over half. A weak moment can be several times too large, and even a large one may not be real."], "caution": "Some of these results are doubtful; see the notes after them.", "structure": {"cell": {"a": 8.197, "b": 2.445, "c": 7.018, "beta": 115.68}, "sites": [["Co", "4i", 0.3322, 0, 0.1676], ["Ni", "2a", 0, 0, 0], ["Ni", "2c", 0, 0, 0.5], ["Ni", "4i", 0.334, 0, 0.6672]], "relaxed_in": "r²SCAN", "starting_structure": "a calculated one from the Alexandria database"}, "values": {"magnetic_order": "ferromagnetic", "kind_of_order_is_decided_in_this_method": true, "net_moment_μB_per_formula_unit": 3.29, "magnetisation_T": 1.21, "site_moments_μB": {"Co": 1.99, "Ni1": 0.78, "Ni2": 0.76, "Ni3": 0.79}, "spin_polarisation_at_fermi_level_percent": -72, "list_of_orders": [{"order": "parallel spins", "energy_meV_per_magnetic_atom": 0}, {"order": "spins opposed in none of the Co–Co pairs at 2.44 Å, half of the Co–Ni1 pairs at 2.45 Å and none of the Co–Ni2 pairs at 2.46 Å (0.4 to 0.6 μB on Ni)", "energy_meV_per_magnetic_atom": 90}, {"order": "spins opposed in none of the Co–Co pairs at 2.44 Å, half of the Co–Ni1 pairs at 2.45 Å and half of the Co–Ni2 pairs at 2.46 Å", "energy_meV_per_magnetic_atom": 117}, {"order": "spins opposed in all of the Co–Co pairs at 2.44 Å (0.4 μB on only half of the Ni)", "energy_meV_per_magnetic_atom": 162}]}, "ground_state": {"method": "r²SCAN", "program": "dft", "energy_above_hull_meV_per_atom": 24}, "notes_on_the_results": {"notes": ["By their coarse meshes of k-points, the list's energies can be several meV off.", "The polarisation is averaged over about 0.1 eV, and is negative since it favours the minority spin.", "Another structure of this formula, one from Alexandria in space group Immm, lies 18 meV per atom below the crystal.", "This is the lowest state found from 27 collinear starts. The list's distances and energies, per Co or Ni atom, are from rougher runs with fewer k-points, on the structure relaxed from parallel spins. With the two compared states relaxed and with the full k-points, the best other state lies 87 meV per Co or Ni atom higher. The list leaves out further states, from +133 up."]}}